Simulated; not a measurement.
{"fragment": "HCOO", "formula": "CHO2", "covered_by": "hfac*, 3 in the cell, or 1.6 a nm²", "abbreviations": {"hfac": "hexafluoroacetylacetonate, C5HO2F6"}, "face": "Ir(211)", "about": "Part of a network of reactions for the thermal atomic layer deposition of Ir on itself. The slab was cut from the crystal at rev-vdW-DF2's lattice (a = 3.859 Å), and is 8.5 Å thick, with its lowest 50% of atoms held. It has (111) terraces three atoms wide, between (100) steps. In rev-vdW-DF2's tests of this slab with Cl, CO and an adatom, a finer k-mesh than the energies' moved an energy of adsorption by up to 0.008 eV (0.4%), a wider cell (where the site was the same) by 0.009 eV (0.5%), and more held layers by 0.02 eV (1.2%), where the percentages are of those energies' mean size.", "method": "Plane-wave PAW DFT in our DFT code. rev-vdW-DF2 made the structures and vibrations, from starts that learned potentials proposed, and r²SCAN+rVV10, optB88-vdW and RPBE are single points on those structures. optB88-vdW is close kin to rev-vdW-DF2, so their agreement shows little. RPBE has no dispersion, so it binds large fragments too weakly, to the slab and to each other. A star marks what is adsorbed. Energies are electronic, with no zero-point energy unless they say so. PET-MAD ran with D3 dispersion. The slab is Ir120, with its lowest 60 atoms held, in a cell of 1.82 nm² by 27.5 Å, with a dipole correction. Its k-mesh is 2×2 shifted for structures and 2×2 shifted for energies, which are extrapolated from a Gaussian smearing of 0.2 eV. Each energy had a search for lower electronic states. rev-vdW-DF2's also tested for a magnet, and the other methods have spin only where it found one. In a bond or a structure the slab's atoms are marked (s) and the layer's (l), and z is from the slab's highest atom under the layer alone. Atoms count as bonded within 1.22 times the sum of their covalent radii plus 0.1 Å, and hollows of different stacking aren't told apart. Wavenumbers are with the slab held still, so by the reduced mass the stretch of a bond to one of its atoms is too low, by up to about half where that atom is much the lighter. The layer is held still too, so the stretch of a heavy atom's bond to one of its light atoms can be several times too low. The layer's copies are spectators, and whatever the equation names is added to them. Every structure has that same count, which stay whole on the slab but are arranged anew, and its energy is taken against the layer alone, as its own search arranged it, which needn't be the lowest way. What is added can squeeze the spectators into the rest of a small cell, which can cost more than on a wide face at this coverage. Only a metal atom that is added, bare or in a complex, may bond to spectators, and not if one of its ligands is their like. Any other bond to one counts as another species, and so as another step. Whether such a layer would form, or last at a process's temperature, isn't tested here.", "the_layer_alone_in_rev-vdW-DF2": {"copies_by_their_bonds": {"C to 1 Ir (×2); O to 1 Ir (×2)": 2, "C to 1 Ir (×2); O to 1 Ir": 1}}, "known_errors": ["Against 9 binding energies of H, O and small molecules on Ru, Rh and Ir, derived from measurements, the mean absolute error was 0.33 eV (29% of the mean size) in rev-vdW-DF2, 0.49 (43%) in r²SCAN+rVV10, 0.33 (29%) in optB88-vdW and 0.29 (25%) in RPBE. In rev-vdW-DF2, all of them were too strong. RPBE's error is mostly that of NH₃ and two alkanes, which it binds too weakly or not at all. In rev-vdW-DF2, 7 differences between them of over 0.2 eV (0.61 on average) were 25% off, and 100% had the right sign. So rev-vdW-DF2 missed our pass mark (0.2 eV and 25%, with differences under 50% off and 85% right in sign). Trends between faces are barely tested. No measured case had a halogen, a precursor or a large ligand, or was on Mo or a compound.", "That check is of clean faces. Among spectators only two values were checked, water's binding among O on Ru and CO's barrier to burning among O on Rh (with 0.44 of a layer, against the measured 0.5), and the mean absolute error was 0.18 eV (20% of the mean size) in rev-vdW-DF2, 0.33 (37%) in r²SCAN+rVV10, 0.18 (21%) in optB88-vdW and 0.27 (30%) in RPBE. These are too few for a pass.", "A lower arrangement may exist. A fragment that is no step's reactant has seldom had such a start.", "Of 161 random states and tops on covered faces, a search twice as long from another seed found one lower by over 0.1 eV for 29 (18%), by 1.12 eV at most, and only a higher one for 25. It found one for 1 of the 2 that had none.", "In 14 random cases with no spin in the narrower cells, VASP's r²SCAN+rVV10 gave the saddles' heights over their two ends within 0.008 eV of this program's on average (1.0% of their mean size), and 0.04 eV at worst."], "search": "The learned potential PET-MAD relaxed 66 starts, and then 48 changes to the lowest. Some were set aside, as it bonded to a spectator (8 starts); a spectator broke up (2 starts). Another learned potential relaxed the lowest again. DFT relaxed 4 of the proposed structures.", "reaction": "2 H2O(g) + CH4(g) → HCOO* + 3.5 H2(g)", "its_energy_eV": {"covered": {"rev-vdW-DF2": 0.39, "r²SCAN+rVV10": 0.41, "optB88-vdW": 0.32, "RPBE": 1.31, "range": "0.99 eV, 163% of their mean size (0.09 eV without RPBE)", "signs": "agree"}, "clean": {"rev-vdW-DF2": 0.42, "r²SCAN+rVV10": 0.46, "optB88-vdW": 0.32, "RPBE": 1.18}}, "rise_from_the_clean_face_eV": {"rev-vdW-DF2": -0.03, "r²SCAN+rVV10": -0.06, "optB88-vdW": 0.0, "RPBE": 0.12, "range": "0.18 eV, of values near zero (0.06 eV without RPBE)", "signs": "differ, but only by RPBE's"}, "in_rev-vdW-DF2": {"bonded": "O to 1 Ir (×2)", "bonded_on_the_clean_face": "O to 1 Ir (×2)", "bonds_to_the_slab_Å": {"O1–Ir(s)": [2.05], "O4–Ir(s)": [2.06]}, "own_bonds_Å": {"O1–C2": 1.27, "C2–H3": 1.1, "C2–O4": 1.27}, "bader_charge_e": -0.46, "bader_charges_e": {"O1": -1.06, "C2": 1.56, "H3": 0.11, "O4": -1.06}, "work_function_eV": {"the_layer_alone": 5.92, "with_it": 5.67}, "wavenumbers_cm-1": "65 134 152 339 362 401 741 946 1286 1320 1465 2999", "to_the_nearest_spectators_Å": ["C2–F(l) 3.09", "O4–O(l) 3.25", "C2–F(l) 4.86"], "structure_Å": "O1 0.00 0.00 1.95; C2 -0.16 1.13 2.51; H3 -0.01 1.15 3.60; O4 -0.47 2.22 1.96; Ir(s) -0.26 -0.29 -0.07; Ir(s) -0.80 2.39 -0.07; F(l) -3.09 0.16 2.62; O(l) -1.56 5.29 1.98; F(l) 3.29 4.22 3.97"}, "notes": ["Some of the clean face's values are from a cell of another width."], "run_times": ["a search for a fragment's layers with the learned potential PET-MAD (218 atoms): 7,757 s on 16 vCPUs (AMD EPYC).", "anneals by molecular dynamics, and relaxations with a learned potential, and not DFT (162 atoms): 133 s on one shared H100.", "relaxations with a learned potential, and not DFT, 2 runs (162 to 166 atoms): 1 to 2 s each on one shared H100.", "rev-vdW-DF2 relaxation of a slab in our DFT code, 8 runs (162 to 166 atoms): 438 to 2,211 s each on 16 vCPUs (AMD EPYC, Intel Xeon).", "rev-vdW-DF2 single point on a slab in our DFT code, with a search for lower electronic states, 4 runs (162 to 166 atoms): 148 to 1,115 s each on 16 vCPUs (AMD EPYC, Intel Xeon).", "a search for a fragment's poses with the learned potential PET-MAD (124 atoms): 633 s on 16 vCPUs (AMD EPYC).", "a search for a fragment's poses among spectators with the learned potential PET-MAD (166 atoms): 2,230 s on 16 vCPUs (Intel Xeon).", "r²SCAN+rVV10 single point on a slab in our DFT code, with a search for lower electronic states, 2 runs (162 to 166 atoms): 319 to 387 s each on 16 vCPUs (AMD EPYC).", "optB88-vdW single point on a slab in our DFT code, with a search for lower electronic states, 2 runs (162 to 166 atoms): 113 to 268 s each on 16 vCPUs (AMD EPYC, Intel Xeon).", "RPBE single point on a slab in our DFT code, with a search for lower electronic states, 2 runs (162 to 166 atoms): 115 to 130 s each on 16 vCPUs (AMD EPYC).", "rev-vdW-DF2 force constants of an adsorbate by finite differences in our DFT code (166 atoms): 2,479 s on 16 vCPUs (Intel Xeon)."]}